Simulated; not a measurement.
{"formula": "CuMnTeSe", "space_group": "R3m", "property": "orbital make-up of the electronic states", "method": {"name": "r²SCAN+rVV10, with Löwdin's projections of the states", "program": "our DFT code", "known_error": "In our tests on 61 crystals, our DFT code and VASP agreed within 0.05 eV on a centre and 1 point on a share nine times in ten, but another choice of orbitals often changes a share by 10 to 60% of itself, and typically moves a centre by 0.1 eV, or by 0.3 for an early metal's d and 0.7 for a metal's p."}, "notes": ["Our DFT code projects the states on free atoms' orbitals, made orthogonal by Löwdin's method, and our own script averages over energy, so counts and shares are approximate.", "A shell's centre is the mean energy of the middle 80% of its filled states, over all its element's atoms, and its marks are the means around their 10% and 90% points. Its count includes its share of the bonds, so a formally empty shell has one too.", "Energies are from the Fermi level, and states are counted down to −12 eV, or −17 for Te 5s, Te 5p and Se 4p. A shell may have gaps between its marks, so its centre is a mean and needn't be a level. Weight in a distant band can pull a mark far out, and the centre too.", "Densities of states are of both spins, and are converged to about 5%, except beside narrow peaks and in dips. Those at the Fermi level are averaged over about 0.1 eV, so beside a steep edge they take in its tail.", "The rest of the states lies in shells that aren't named, such as most elements' outer s, or in no orbital, as between the atoms. Most metals' empty p shells aren't projected on, so their neighbours' counts and shares take in part of that weight.", "These states are calculated without spin–orbit coupling, which would split Se 4p and Te 5p.", "The remaining notes are on the crystal's structure and ground state.", "Without a U, r²SCAN+rVV10 can turn an insulating sulfide or selenide with moments into a metal, as r²SCAN did GaV₄S₈ in our tests, though most such metals had no gap in HSE06 either.", "r²SCAN+rVV10 can give a metal moments that are too large, or that the real one lacks, and can choose the wrong order."], "caution": "The crystal's structure or ground state is in some doubt; see the notes after the results.", "values": {"filled_shells": {"Cu 3d": {"electrons_per_atom": 9.7, "centre_eV": -2.53, "lower_mark_eV": -3.6, "upper_mark_eV": -1.2}, "Mn 3d": {"electrons_per_atom": 5.3, "centre_eV": -3.0, "lower_mark_eV": -4.3, "upper_mark_eV": -1.2}, "Te 5s": {"electrons_per_atom": 1.8, "centre_eV": -11.19, "lower_mark_eV": -11.7, "upper_mark_eV": -8.2}, "Te 5p": {"electrons_per_atom": 4.6, "centre_eV": -2.71, "lower_mark_eV": -4.7, "upper_mark_eV": -0.4}, "Se 4p": {"electrons_per_atom": 5.0, "centre_eV": -3.12, "lower_mark_eV": -4.7, "upper_mark_eV": -0.9}}, "states_at_the_fermi_level_per_eV_per_atom": 0.45, "mean_states_per_eV_per_atom_in_ranges_from_the_fermi_level": {"−1.5 to 0 eV": 0.84, "−0.3 to 0 eV": 0.63, "0 to 0.3 eV": 0.36, "0 to 1.5 eV": 0.17}, "shares_at_the_fermi_level_percent": {"Te 5p": 49, "Cu 3d": 22, "Se 4p": 14, "Mn 3d": 10, "Te 5s": 1, "the rest": 5}, "states_at_the_fermi_level_per_eV_per_atom_of_its_element": {"Cu 3d": 0.4, "Mn 3d": 0.18, "Te 5s": 0.01, "Te 5p": 0.88, "Se 4p": 0.26}}, "structure": {"cell": {"a": 4.072, "c": 20.528}, "sites": [["Cu", "3a", 0, 0, 0], ["Mn", "3a", 0, 0, 0.4898], ["Te", "3a", 0, 0, 0.6214], ["Se", "3a", 0, 0, 0.1164]], "relaxed_in": "r²SCAN+rVV10", "starting_structure": "a calculated one from the Alexandria database"}, "ground_state": {"method": "r²SCAN+rVV10", "program": "our DFT code", "energy_above_hull_meV_per_atom": 82, "magnetic_order": "antiferromagnetic"}, "notes_on_the_results": {"notes": ["Within 1.5 eV of the Fermi level the density of states, per eV and atom and averaged over about 0.1 eV, is highest (1.12) at −1.00 eV. Within 1.5 eV of the Fermi level it is lowest (0.000) at +1.40 eV.", "The remaining notes are on the crystal's structure and ground state.", "In its magnetic order, a distortion strains the crystal by up to 1.8%, which is averaged out in the structure that is given."]}, "run_times": {"this_property": ["Our DFT code, r²SCAN+rVV10 single point with density of states (8 atoms, 270 k-points, 1,600-point k-mesh for the density of states, spin-polarised): 71 s on 16 vCPUs (AMD EPYC)."]}}